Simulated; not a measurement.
{"formula": "B6O", "space_group": "Cmcm", "property": "lattice thermal conductivity", "of": {"temperature_K": 300}, "method": {"name": "the phonons' Boltzmann equation with three-phonon, four-phonon and isotope scattering, and wave-like tunnelling between branches, on forces from r²SCAN", "program": "The DFT code, phono3py 4.13 and FourPhonon 1.3, with our own scripts for the force constants", "known_error": "Our test against measurement left out runs that failed such a check."}, "notes": ["An element's sites are numbered in the order in which the structure lists them.", "Wavevectors q are in the reciprocal axes of the conventional cell.", "The remaining notes are on the crystal's structure and ground state.", "The gap in r²SCAN is typically 20 to 30% too narrow, by our tests."], "caution": "Some of these results are doubtful; see the notes after them.", "values": {"conductivity_W_per_m_K": null}, "structure": {"cell": {"a": 5.372, "b": 8.749, "c": 8.704}, "sites": [["B", "8f", 0, 0.0494, 0.0834], ["B", "8f", 0, 0.2559, 0.0876], ["B", "8g", 0.1653, 0.3242, 0.25], ["B", "8g", 0.1658, 0.9875, 0.25], ["B", "16h", 0.2373, 0.3454, 0.6492], ["O", "8f", 0, 0.3403, 0.561]], "relaxed_in": "r²SCAN", "starting_structure": "a calculated one from the Open Quantum Materials Database"}, "ground_state": {"method": "r²SCAN", "program": "dft", "energy_above_hull_meV_per_atom": 0, "magnetic_order": "none"}, "notes_on_the_results": {"notes": ["The conductivity isn't settled, since the mesh of phonons is too coarse for it.", "The solution itself came to 195 W/(m K), as a mean over directions. That and the figures below may be far off, and count as no values. The force constants were fitted to the forces in 50 randomly displaced supercells, with Born charges found by perturbation theory with r²SCAN.", "By direction, the solution came to 238 W/(m K) along a, 168 along b and 178 along c.", "The heat capacity is 2.31 MJ/(m³ K). In displacements as large as classical thermal motion's, the cubic forces are 11% of the harmonic ones. The strongest bonds set that figure, which says little of a loosely held atom. Over all the modes, most of which carry little heat, the phonons' widths are on average 0.1% of their frequencies. Four-phonon collisions make 1% of the scattering of those that carry the heat.", "Half of the heat is carried by phonons below 163 cm⁻¹, and nine tenths below 318, in a spectrum that reaches 1158. Half is carried by free paths of over 570 nm, in modes that hold 0.94% of the heat capacity. Half is carried by phonons that are faster than 8.2 km/s, and half by those that live longer than 58 ps. These medians follow whichever modes still carry the heat, so more scattering can raise them.", "By frequency, 8% of the heat is carried below 100 cm⁻¹, and from there, in steps of 50 cm⁻¹, the shares are 28, 26, 17, 8, 4, 3 and 2%, with 3% above 450. By branch, counted from the lowest at each wavevector, the first 6 carry 29, 36, 17, 5, 5 and 1%, and the other 78 together 8%.", "These are the 8 modes with the largest shares of the heat on this mesh of 126 wavevectors, each with its number of equivalent wavevectors, its frequency, speed and lifetime, and their joint share: branch 3 at q = (1/7, 0, 0), ×2, 134 cm⁻¹, 15 km/s, 110 ps, 4.8%; branch 2 at q = (0, 1/3, 0), ×2, 110 cm⁻¹, 8.3 km/s, 200 ps, 4.7%; branch 1 at q = (1/7, 0, 0), ×2, 79 cm⁻¹, 8.8 km/s, 270 ps, 4.2%; branch 2 at q = (1/7, 0, 0), ×2, 82 cm⁻¹, 9.3 km/s, 240 ps, 4.2%; branch 2 at q = (1/7, 0, 1/3), ×4, 151 cm⁻¹, 9.4 km/s, 84 ps, 4.0%; branch 2 at q = (0, 0, 1/3), ×2, 117 cm⁻¹, 8.8 km/s, 140 ps, 3.9%; branch 2 at q = (1/7, 1/3, 1/3), ×8, 182 cm⁻¹, 8.4 km/s, 58 ps, 3.8%; branch 3 at q = (1/7, 1/3, 0), ×4, 203 cm⁻¹, 12 km/s, 47 ps, 3.4%. The modes nearest Γ also stand for the longer waves that the mesh misses, so their shares, and those of the lowest frequencies, depend on the mesh.", "It would be 1% higher without four-phonon scattering, 13% higher with one isotope of each element, and 1% lower by relaxation times, which treat every collision as resisting the flow. Tunnelling between modes gives under 0.5% of it. Our own correction for the longest sound waves, which phono3py's mesh samples poorly, gives 22% of the conductivity. In grains of 100 nm, whose walls scatter every phonon, it is 42.2 W/(m K), or 22% as much. Of the heat in those grains, tunnelling aside, half is carried below 261 cm⁻¹ and nine tenths below 488, and the lowest three branches carry 51%. With tunnelling, the conductivity within such a grain is 54.3 W/(m K) along a, 33.9 along b and 38.5 along c.", "By the fitted force constants, the lowest optical mode at Γ is 273 cm⁻¹, moving the atoms mostly along a, with 83% of its kinetic energy on B (29% on B5 and 20% on B4) and 17% on O; and the lowest mode of the waves that double the cell, at q = (0, 0, 1/2), is 158 cm⁻¹, moving the atoms mostly along b, with 76% of its kinetic energy on B (26% on B5 and 13% on B3) and 24% on O. A mode can be low because its atoms are heavy, so these shares needn't show which atom is held most loosely.", "A separate calculation of its harmonic spectrum, by frozen waves, found no imaginary mode at its own wavevectors."]}, "run_times": {"this_property": ["Drawing of randomly displaced supercells: 3 s on 4 vCPUs (AMD EPYC).", "r²SCAN single point, 54 runs: from 6 s (84 atoms, 6 k-points) to 19 s (140 atoms, 2×2×2 k-mesh) on 16 vCPUs, summing to 8.3 min.", "r²SCAN DFPT permittivity and Born charges with their ground state (28 atoms, 81 k-points, further k-points of its own for the field's response): 23 s on 16 vCPUs (AMD EPYC).", "phono3py and FourPhonon, phonon Boltzmann transport with three-phonon scattering and randomly sampled four-phonon processes, after a fit of force constants to given forces (28 atoms, 126 three-phonon q-points): 4.1 min on 16 vCPUs (AMD EPYC).", "Together these used 3.4 vCPU-hours."]}}